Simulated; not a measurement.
{"formula": "HfPd7Ga2", "space_group": "I4/mmm", "property": "orbital make-up of the electronic states", "method": {"name": "r²SCAN, with Löwdin's projections of the states", "program": "our DFT code", "known_error": "In our tests on 61 crystals, our DFT code and VASP agreed within 0.05 eV on a centre and 1 point on a share nine times in ten, but another choice of orbitals often changes a share by 10 to 60% of itself, and typically moves a centre by 0.1 eV, or by 0.3 for an early metal's d and 0.7 for a metal's p."}, "notes": ["Our DFT code projects the states on free atoms' orbitals, made orthogonal by Löwdin's method, and our own script averages over energy, so counts and shares are approximate.", "A shell's centre is the mean energy of the middle 80% of its filled states, over all its element's atoms, and its marks are the means around their 10% and 90% points. Its count includes its share of the bonds, so a formally empty shell has one too.", "Energies are from the Fermi level, and states are counted down to −12 eV, or −17 for Hf 5d, Ga 4s and Ga 4p. A shell may have gaps between its marks, so its centre is a mean and needn't be a level. Weight in a distant band can pull a mark far out, and the centre too.", "Densities of states are of both spins, and are converged to about 5%, except beside narrow peaks and in dips. Those at the Fermi level are averaged over about 0.1 eV, so beside a steep edge they take in its tail.", "The rest of the states lies in shells that aren't named, such as most elements' outer s, or in no orbital, as between the atoms. Most metals' empty p shells aren't projected on, so their neighbours' counts and shares take in part of that weight.", "These states are calculated without spin–orbit coupling, which would split Hf 5d."], "values": {"filled_shells": {"Hf 5d": {"electrons_per_atom": 2.7, "centre_eV": -3.42, "lower_mark_eV": -5.3, "upper_mark_eV": -0.9}, "Pd 4d": {"electrons_per_atom": 9.3, "centre_eV": -3.33, "lower_mark_eV": -5.1, "upper_mark_eV": -1.7}, "Ga 4s": {"electrons_per_atom": 1.2, "centre_eV": -7.21, "lower_mark_eV": -8.6, "upper_mark_eV": -1.9}, "Ga 4p": {"electrons_per_atom": 2.1, "centre_eV": -3.61, "lower_mark_eV": -5.6, "upper_mark_eV": -1.0}}, "states_at_the_fermi_level_per_eV_per_atom": 0.35, "mean_states_per_eV_per_atom_in_ranges_from_the_fermi_level": {"−1.5 to 0 eV": 0.43, "−0.3 to 0 eV": 0.18, "0 to 0.3 eV": 0.28, "0 to 1.5 eV": 0.38}, "shares_at_the_fermi_level_percent": {"Pd 4d": 35, "Ga 4p": 17, "Hf 5d": 12, "Ga 4s": 10, "the rest": 26}, "states_at_the_fermi_level_per_eV_per_atom_of_its_element": {"Hf 5d": 0.41, "Pd 4d": 0.18, "Ga 4s": 0.18, "Ga 4p": 0.29}}, "structure": {"cell": {"a": 4.035, "c": 19.756}, "sites": [["Hf", "2a", 0, 0, 0], ["Pd", "2b", 0, 0, 0.5], ["Pd", "4d", 0, 0.5, 0.25], ["Pd", "8g", 0, 0.5, 0.0983], ["Ga", "4e", 0, 0, 0.3251]], "relaxed_in": "r²SCAN", "starting_structure": "a calculated one from the Alexandria database"}, "ground_state": {"method": "r²SCAN", "program": "our DFT code", "energy_above_hull_meV_per_atom": 52, "magnetic_order": "none"}, "notes_on_the_results": {"notes": ["Within 1.5 eV of the Fermi level the density of states, per eV and atom and averaged over about 0.1 eV, is highest (0.98) at −1.35 eV. Within 1.5 eV of the Fermi level it is lowest (0.089) at −0.25 eV."]}, "run_times": {"this_property": ["Our DFT code, r²SCAN single point with density of states (10 atoms, 9×9×9 k-mesh, 17×17×17 k-mesh for the density of states): 35 s on 16 vCPUs (AMD EPYC)."]}}